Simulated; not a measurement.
{"formula": "Rb2TlRhF6", "space_group": "Fm-3m", "property": "Bader charges", "method": {"name": "r²SCAN, with Bader's analysis of the density", "program": "our DFT code", "known_error": "In our tests on over 100 crystals, our DFT code's and VASP's mean charges of an element differed by 0.01 e in the median, and by about 0.3 e at most, in perchlorates, where our DFT code's match a calculation with all the electrons."}, "notes": ["A Bader charge is not an oxidation state: in a salt it's usually smaller, and in an alloy it also counts how the atoms share the space.", "Our own script averages the atoms' charges, and gives any maximum of the density on a bond between two like atoms of a non-metal or metalloid to those atoms.", "The values leave out spin–orbit coupling.", "The remaining notes are on the crystal's structure and ground state.", "In our tests on compounds of Rh, Ir, Pd, Pt or Au with oxygen or a halogen, the gap in r²SCAN was typically 30 to 50% narrower than HSE06's, which may itself be too wide.", "With spin–orbit coupling a gap in r²SCAN is usually too narrow, so it needn't be nearer the real one than the gap without."], "caution": "The crystal's structure or ground state is in some doubt; see the notes after the results.", "structure": {"cell": {"a": 9.095}, "sites": [["Rb", "8c", 0.25, 0.25, 0.25], ["Tl", "4a", 0, 0, 0], ["Rh", "4b", 0.5, 0.5, 0.5], ["F", "24e", 0.2817, 0, 0]], "relaxed_in": "r²SCAN", "starting_structure": "a calculated one from the Materials Project"}, "values": {"mean_charges_e": {"Rb": 0.92, "Tl": 0.93, "Rh": 1.62, "F": -0.73}, "mean_basin_volumes_Å3": {"Rb": 28.0, "Tl": 25.4, "Rh": 11.9, "F": 15.8}}, "ground_state": {"method": "r²SCAN", "program": "our DFT code", "energy_above_hull_meV_per_atom": 11, "magnetic_order": "none"}, "notes_on_the_results": {"notes": ["The remaining notes are on the crystal's structure and ground state.", "The crystal lies 11 meV per atom above another structure of this formula, one from OQMD in space group C2/m."]}, "run_times": {"this_property": ["Our DFT code, r²SCAN single point with Bader charges (10 atoms, 6×6×6 k-mesh): 10 s on 4 vCPUs (Intel Xeon)."]}}